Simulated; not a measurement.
{"formula": "Ag2MgInF7", "space_group": "Imma", "property": "surface energy and band edges", "of": {"face": "(0 1 3)", "terminations": ["3 F, with Ag3In at 0.24 Å beneath it as cut", "2 F, with F at 0.09 Å beneath it as cut"]}, "method": {"name": "r²SCAN on a slab, with HSE06 for the band edges that are marked so", "program": "dft", "known_error": "In our tests on ten faces, ionisation energies were on average 0.4 eV off in HSE06 and 0.8 in r²SCAN, and up to 1.1 and 1.7 too low (MgO), and seven faces' affinities 0.3 and 0.4 eV off on average, and up to 0.9 and 1.2; the surface energy is untested."}, "notes": ["The band edges are the crystal's own, and leave out the face's states in the gap, which either side may hold.", "The cut parts a slightly buckled plane of atoms, and a face that ends in the whole plane can have very different values.", "The cut breaks 4.9 Ag–F (2.36 to 2.45 Å), 4.9 Mg–F (1.99 Å) and 1.6 In–F (2.10 Å) bonds per nm², besides 4.9 Ag–F (2.88 Å) contacts, for the two new faces together.", "The slab's two sides differ, so its energy and stress are their means, and any pair of numbers is in the order of the terminations.", "The slab is bare and stoichiometric. A learned potential (PET-OMat) chose its cut and starting positions, from which r²SCAN relaxed it, with its middle held. A reconstruction may have been missed.", "The remaining notes are on the crystal's structure and ground state.", "r²SCAN puts Cu's and Ag's filled d levels too high, so such a compound's gap is typically 1 to 2 eV too narrow, and can close."], "caution": "Some of these results are doubtful; see the notes after them.", "structure": {"cell": {"a": 7.466, "b": 10.582, "c": 7.803}, "sites": [["Ag", "4a", 0, 0, 0], ["Ag", "4c", 0.25, 0.25, 0.25], ["Mg", "4d", 0.25, 0.25, 0.75], ["In", "4b", 0, 0, 0.5], ["F", "4e", 0, 0.25, 0.8153], ["F", "8h", 0, 0.1012, 0.269], ["F", "16j", 0.2073, 0.1191, 0.5709]], "relaxed_in": "r²SCAN", "starting_structure": "a calculated one from the Materials Cloud three-dimensional crystals database, as copied in the data set Massive Atomic Diversity", "slab": {"atoms": 154, "thickness_A": 17.7, "surface_cell": {"a": 7.47, "b": 16.77, "gamma": 77.1}}}, "values": {"mean_surface_energy_J_per_m2": 0.58, "ionisation_energy_eV": [6.37, 6.64], "electron_affinity_eV": [4.5, 4.76], "ionisation_energy_hse06_eV": [7.45, 7.76], "electron_affinity_hse06_eV": [4.02, 4.32], "filled_surface_states_above_valence_top_eV": 0.7, "mean_tensile_surface_stress_averaged_over_directions_N_per_m": 0.7, "outer_atoms_move_out_from_slab_middle_A": [{"F": {"least": -0.07, "greatest": 0.18}}, {"F": -0.1}]}, "ground_state": {"method": "r²SCAN", "program": "dft", "energy_above_hull_meV_per_atom": 9, "magnetic_order": "none"}, "notes_on_the_results": {"notes": ["Relaxing moves Ag atoms by up to 1.2 Å, so the values are of a face that has rearranged, and may no longer end as it was cut."]}, "run_times": {"this_property": ["The learned potential PET-OMat, first guess at the structure, which DFT may not use (22 atoms): 11 s on 4 vCPUs (AMD EPYC).", "The learned potential PET-OMat, screening and relaxations of candidate slabs, 3 runs (at most 128 atoms): from 3.2 min (1 face) to 12 min (12 faces) on 16 vCPUs (AMD EPYC), summing to 18 min.", "r²SCAN single point, 12 runs: from 13 s (44 atoms, 24 k-points) to 3.4 min (154 atoms, 9 k-points, cell with vacuum) on 16 vCPUs (AMD EPYC), summing to 14 min.", "r²SCAN single point, 3 runs: from 17 s (22 atoms, 36 k-points) to 34 s (22 atoms, 90 k-points) on 4 vCPUs (AMD EPYC), summing to 80 s.", "r²SCAN relaxation in a fixed cell, 6 runs (cell with vacuum): from 58 s (66 atoms, 9 k-points, 6 steps) to 4.5 min (132 atoms, 6 k-points, 9 steps) on 16 vCPUs (AMD EPYC), summing to 17 min.", "r²SCAN single point with band energies, 3 runs (cell with vacuum): from 73 s (66 atoms, 9 k-points, bands at 20 k-points) to 6.2 min (154 atoms, 9 k-points, bands at 15 k-points) on 16 vCPUs (AMD EPYC), summing to 11 min.", "r²SCAN single point with band energies (22 atoms, 3×3×3 k-mesh, bands at 1 k-point): 12 s on 4 vCPUs (AMD EPYC).", "HSE06 single point with band energies (22 atoms, 3×3×3 k-mesh, bands at 1 k-point): 27 s on 16 vCPUs (AMD EPYC).", "HSE06 single point, 3 runs (cell with vacuum): from 71 s (44 atoms, 4 k-points) to 2.6 min (110 atoms, 2 k-points) on 16 vCPUs (AMD EPYC), summing to 5.3 min.", "Together these used 18 vCPU-hours.", "These runs were for 3 cuts of its faces together."]}}